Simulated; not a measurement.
{"formula": "LiH2AsO4", "space_group": "Pna2_1", "property": "electronic permittivity and Born charges", "method": {"name": "HSE06 perturbation theory, with the ions held, on the structure from r²SCAN", "program": "dft", "known_error": "In our tests of HSE06 on 19 crystals without moments, the electronic permittivity was typically 2% from the measured one, and at worst 35% too low, but no tested crystal was molecular or hydrogen-bonded."}, "notes": ["The indices and the reflectance, at normal incidence, hold well below the gap and above the vibrations, and the polarisability is by Clausius and Mossotti's relation. A single permittivity is a mean over directions, and the single index and the reflectance follow from the mean electronic permittivity. The principal indices are listed lowest first, and the birefringence is their spread.", "Tensors have x along a and y in the plane of a and b, and a Born tensor is that of the atom at its site's listed position, with a row for each direction of the field. An element's sites are numbered in the structure's order.", "The structure's stability wasn't tested in HSE06.", "The remaining notes are on the crystal's structure and ground state.", "The gap in r²SCAN is typically 20 to 30% too narrow, by our tests."], "structure": {"cell": {"a": 6.401, "b": 7.711, "c": 7.308}, "sites": [["Li", "4a", 0.0182, 0.2148, 0], ["H", "4a", 0.016, 0.8786, 0.0574], ["H", "4a", 0.0168, 0.3633, 0.3276], ["As", "4a", 0.1976, 0.5799, 0.1739], ["O", "4a", 0.0596, 0.0114, 0.5971], ["O", "4a", 0.0785, 0.3808, 0.2001], ["O", "4a", 0.0778, 0.691, 0.0097], ["O", "4a", 0.2191, 0.6864, 0.3694]], "relaxed_in": "r²SCAN", "starting_structure": "a measured one from the Crystallography Open Database"}, "values": {"electronic_permittivity": 2.34, "refractive_index": 1.53, "principal_refractive_indices": [1.515, 1.532, 1.543], "birefringence": 0.028, "reflectance_below_the_gap": 0.044, "electronic_polarisability_Å3_per_formula_unit": 6.65, "electronic_permittivity_tensor": [[2.29, 0, 0], [0, 2.35, 0], [0, 0, 2.38]], "born_charges_e": [{"site": "Li", "mean": 1.1, "tensor": [[1.03, 0.09, -0.05], [-0.07, 1.15, 0.05], [-0.02, -0.05, 1.12]]}, {"site": "H1", "mean": 0.77, "tensor": [[0.64, -0.82, -0.23], [-0.48, 1.35, 0.26], [-0.09, 0.15, 0.32]]}, {"site": "H2", "mean": 0.88, "tensor": [[0.61, 0.18, -0.7], [0.22, 0.34, -0.52], [-0.62, -0.36, 1.68]]}, {"site": "As", "mean": 3.09, "tensor": [[3.27, -0.08, 0.18], [0.11, 3.01, -0.2], [-0.05, -0.32, 2.99]]}, {"site": "O1", "mean": -1.41, "tensor": [[-1.74, 0.15, -0.42], [0.17, -1.53, 0.06], [-0.33, -0.04, -0.96]]}, {"site": "O2", "mean": -1.45, "tensor": [[-1.1, -0.43, 0.36], [-0.45, -1.55, 0.31], [0.38, 0.3, -1.69]]}, {"site": "O3", "mean": -1.58, "tensor": [[-1.4, 0.52, -0.52], [0.24, -1.56, -0.01], [-0.48, 0.05, -1.8]]}, {"site": "O4", "mean": -1.39, "tensor": [[-1.31, -0.01, -0.16], [-0.04, -1.21, -0.33], [-0.07, -0.28, -1.66]]}]}, "ground_state": {"method": "r²SCAN", "program": "dft", "energy_above_hull_meV_per_atom": 5, "magnetic_order": "none"}, "run_times": {"this_property": ["HSE06 single point (32 atoms, 8 k-points): 18 s on 16 vCPUs (AMD EPYC).", "HSE06 DFPT permittivity and Born charges with their ground state (32 atoms, 8 k-points, further k-points of its own for the field's response): 73 s on 16 vCPUs (AMD EPYC).", "Together these used 24 vCPU-minutes."]}}